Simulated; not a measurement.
{"film": "amorphous In–Ga–Zn oxide (In:Ga:Zn = 1:2:1)", "defect": "a doubly ionised oxygen vacancy", "series": "Oxygen vacancies in whole cells of amorphous In–Ga–Zn oxides, from film to film", "method": "Plane-wave PAW DFT in our DFT code, at the one k-point (¼, ¼, ¼) and at the film's own fixed lattice. r²SCAN found the structures, with the middle of a smooth cutoff at 330 eV in the searches and then at 540 eV. HSE06, DD-PBE0 and HISS are single points at those structures, at 510 eV. DD-PBE0 has 1/ε∞ = 0.287 of exact exchange, by the film's calculated ε∞, and HISS is a double range-separated hybrid. An even number of electrons was relaxed without spin, and then tested for a lower magnetic state in r²SCAN, but not in the hybrids. \"HSE06, relaxed\" has each structure converged again in HSE06. The search alone was at the k-point (½, ½, ½). A site is named by the metals about its O in the perfect film. A vacancy's site is the O's place that is left over when all O are matched to those by the least movement. The vacancy was relaxed at every O, and again with each near O halfway into it. Further starts came from a learned potential, which relaxed nine hard shakes at every O, and annealed the 16 lowest sites for 16 ps at up to 900 K. The neutral vacancy was relaxed at every O and about the lowest ionised forms, with metals drawn together, but had no anneal of its own, which may raise the level. A neutral form counts only if it keeps its electrons, though one that gives them to the conduction band may lie lower. A minimum or a hop wasn't kept if its atoms that move over 0.5 Å (16 or more, for a neutral form) form a chain across the cell, and so join their own images. A glass can relax for good when it's disturbed. So at low or limiting minima the defect was undone and the film relaxed, and any gain of over 0.05 eV was added back there, and at each minimum that is nearer to that film than to the first. That test can miss a gain, so a low site may still owe some of its depth to one. It can also find a gain that a form hadn't taken, which puts that form too high. A vacancy's O was put back in its own place and in other holes, 24 of them for the lowest sites. A minimum's chain across the cell was counted from the first film. But once the search had ended, up to two refused minima of charge +2 were tested further, if they lay over 0.05 eV under the lowest and had no chain as counted from a film that had relaxed for good. Each was kept if it stayed that low after more tests for a gain, and also after allowing for its change against plain vacancies in a cell four times as large. A gain that those tests found was also added back at any kept minimum that is nearer to its film than to every earlier one. The table's energies are r²SCAN single points at 540 eV on the search's structures. An O's lowest minimum may also be one that the search for hops came upon, and the low sites were searched hardest. The cell's lowest were relaxed again at 540 eV. A linear fit of ours, of the hybrids' energies to interatomic distances, then picked any further minima of charge +2 that a hybrid might put under the lowest, and up to three of those were converged too. One was passed over if it lay in another relaxed film, or if its own or a neighbour's undoing showed a gain in r²SCAN, or by that fit one of over half its depth in a hybrid. No value is the fit's. A formation energy has the Fermi level at the same method's conduction edge, with the atoms at rest, counts O from ½O₂ and H from ½H₂, and has Kumagai and Oba's correction for a charge's images, as the mean over the cell's converged structures at that charge. The level is the Fermi level at which the lowest forms that were found at the two charges tie, wherever they lie in the cell. It's counted from that edge, so one in the gap is negative. Lengths, charges and harmonic wavenumbers are r²SCAN's. In, Ga and Zn count as bonded to O within 2.65, 2.35 and 2.5 Å, and to H within 2.45, 2.2 and 2.25. A bond to O is broken or made if it passes that by 0.15 Å on both sides.", "film's_making": "The film is modelled by 8 cubic, periodic and stoichiometric cells of 171 atoms, with no surface and no hydrogen of their own. A learned potential cooled each from a melt, at 10 K/ps from 1,900 to 700 K, at no pressure. r²SCAN relaxed the cells to zero pressure, though a cube keeps a shear stress of about 1 GPa, and aged them: it put a vacancy (neutral, and +2) or a proton at each O, or a hydride beside each metal atom, relaxed, undid that and relaxed again, and kept any form that was over 0.04 eV lower with no O–O or metal–metal bond. A wider search can still find lower ones. A sputtered or ALD film isn't made so, and its structure may differ.", "known_errors": "In six cells of different compositions, r²SCAN's search for the ionised vacancy went on with more starts at every O, about 65% more hops and a longer anneal at 1,000 K, which lowered the lowest site in two, by 0.05 and 0.15 eV (2 and 10% of the long-range barrier). None of those cells was of lowered density. A minimum that is nearer to several relaxed films than to the first takes the greatest of their gains, which may be too much. At the search's own sites every method takes r²SCAN's gain, which the lowest has in about a third of the cells. Some of a site's depth in a hybrid may be a gain of the film's that r²SCAN lacks. The remaining tests were of defects at single sites in such films. Forms in five compositions were relaxed again in cells eight times as large, in r²SCAN at the lower cutoff and with no new search. Some bare vacancies then gave their electrons to the band, and fell by 0.4 to 1.5 eV (30% of r²SCAN's gap or more), so the small cell can hold forms that a film wouldn't. They were all three neutral ones whose filled level lay within 0.3 eV of the conduction edge, three of 13 from there to 0.7, and seven of nine at +1 within 0.6, but none of 13 deeper forms. With electrons kept at the defect, 39 levels moved by 0.05 eV (root mean square; 4% of that gap), and 81 formation energies by 0.06, but 20 others, in which more than five atoms move over 0.5 Å, by 0.18 (15%). At the same structures, 16 r²SCAN levels differed in VASP by 0.04 eV, and 40 formation energies by 0.07 (root mean squares; 3 and 5% of the gap). From each method's conduction edge, 29 levels lay on average 0.57 eV higher in r²SCAN than in the RPA with G₀W₀'s edge, and 0.40 higher in HSE06 (19 and 14% of G₀W₀'s gap). DD-PBE0's and HISS's differed from the RPA's by 2 and 5% of it (root mean squares), though their gaps are 17% wider.", "lab_check": "We found no measured thermodynamic level or formation energy of this defect in an amorphous film, so those and their trends with composition are unchecked. In crystalline ZnO, each method makes the vacancy deep, with no stable +1 charge, as is observed. Its filled level's depth there was 32% (1.0 eV) less than its absorption peak's energy in HSE06, which misses our bar of 0.8 eV, and 9 to 11% less in DD-PBE0 and HISS. With no bar set, 53 neutral vacancies' filled levels in amorphous InGaZnO₄ were compared with the mean optical depths of states in two sorts of transistor, which were put down to vacancies only by comparison with DFT. On average HSE06's were 17 and 31% too shallow, DD-PBE0's 36 and 13% too deep, and HISS's within 15%. HSE06's gap of amorphous InGaZnO₄ is 21% under measured ones, and DD-PBE0's and HISS's are 8 to 9% over.", "cell": {"name": "cell 7", "atoms": "In18 Ga36 Zn18 O99", "side_Å": 12.81, "film's_density_g/cm³": 5.66, "defects_per_cm³": "5e+20"}, "table_in_r²SCAN": {"columns": "the O that was taken out and its metals; after a plain relaxation, the O whose place is vacant, the furthest move of an atom in Å and the energy; and the energy of the lowest minimum that was found with the first O's place vacant. Energies are in eV, over the table's lowest.", "rows": ["72 Ga2Zn 72 1.2 2.28 1.70", "73 InGa3 73 0.8 1.64 1.43", "74 InGa2 74 0.8 1.55 1.52", "75 In3Ga 75 0.5 1.20 1.08", "76 In2Ga 76 1.0 1.90 0.92", "77 InGa2Zn 77 0.8 1.87 1.79", "78 InZn3 78 1.1 1.77 1.77", "79 Ga3 150 1.6 1.46 none", "80 GaZn3 80 1.4 3.84 3.81", "81 Ga2Zn 81 1.1 2.42 1.41", "82 In2Ga2 82 1.1 1.33 1.33", "83 InGa2 83 1.4 1.22 1.13", "84 InGa2Zn 84 1.3 0.00 0.00", "85 Ga2Zn 85 1.0 2.24 2.24", "86 Ga2Zn 86 0.7 1.72 1.69", "87 In2GaZn 87 1.1 2.53 2.18", "88 In4Ga 88 0.6 1.60 1.60", "89 In2Ga 89 0.6 3.09 3.09", "90 In2Ga 90 0.6 3.01 3.01", "91 InGaZn 91 0.7 1.95 1.93", "92 InGaZn2 84 2.1 0.13 1.81", "93 InGa2 93 0.5 1.55 1.55", "94 In2Zn2 94 0.7 1.70 1.68", "95 Ga3Zn 95 0.7 1.49 0.86", "96 Ga2Zn 96 1.0 2.56 2.56", "97 InGa2 97 1.2 1.01 1.01", "98 Ga3 98 0.8 1.92 1.48", "99 In2GaZn 161 1.7 1.07 2.19", "100 InGa2Zn 100 1.0 1.88 1.88", "101 In2GaZn 101 1.2 2.46 1.87", "102 InGa2 102 0.8 2.37 2.16", "103 Ga3 103 1.4 1.93 1.89", "104 InGaZn 97 1.5 1.24 1.18", "105 Ga3Zn 105 0.8 1.63 1.18", "106 Ga2Zn2 106 0.8 1.27 0.76", "107 InGa3 107 1.2 1.63 1.24", "108 In3Ga 84 2.4 0.00 1.47", "109 InGa2 109 0.9 1.91 1.48", "110 InGaZn 110 0.7 2.58 2.58", "111 Ga3Zn 111 0.5 1.95 1.94", "112 In2Ga 112 0.8 2.80 2.71", "113 In2GaZn 113 1.0 1.12 1.06", "114 InGa2 114 1.2 2.97 2.93", "115 Ga3Zn 115 0.9 1.42 1.42", "116 InGaZn2 107 2.1 1.24 1.62", "117 Ga2Zn2 117 0.6 2.79 2.76", "118 InGa2Zn 118 0.9 2.92 2.92", "119 InGaZn 119 1.0 1.07 1.04", "120 InGaZn 120 1.1 1.72 1.67", "121 InGa2 121 1.0 1.74 1.74", "122 Ga3 159 1.6 1.42 2.37", "123 Ga2Zn 123 1.1 3.02 3.02", "124 In2Ga 84 2.7 0.00 1.19", "125 Ga2Zn 125 1.0 0.88 0.86", "126 InGa2 111 2.0 2.12 2.04", "128 In2Ga2 84 1.5 0.00 0.66", "129 GaZn3 129 1.0 1.91 1.91", "130 Ga2Zn 130 1.1 2.80 2.79", "131 InGaZn 131 0.9 2.49 1.92", "132 Ga2Zn 132 0.8 3.09 2.00", "133 In2Ga 133 1.7 0.77 0.69", "134 InGaZn 134 0.6 1.83 1.79", "135 In2Ga2 135 1.2 1.32 1.32", "136 InGa2Zn 136 0.9 2.28 2.28", "137 InGa2 137 1.1 3.05 3.05", "138 Ga2Zn 138 1.0 1.53 1.53", "139 In2GaZn 139 0.8 2.57 2.47", "140 In2GaZn 84 1.7 0.00 0.66", "141 InGaZn 141 0.8 1.93 1.89", "142 Ga3 142 1.0 1.88 1.84", "143 InGa2 143 1.1 2.62 2.62", "144 In3Zn 144 0.7 1.94 1.06", "145 InGaZn 145 1.6 1.27 1.27", "146 In2Ga 146 1.1 2.16 2.03", "147 Ga2Zn 147 1.0 1.89 1.56", "148 InGaZn 148 0.5 1.32 1.07", "149 Ga2Zn 149 1.1 3.45 2.88", "150 InGaZn 150 0.7 1.58 1.40", "151 InGa2 151 1.2 0.88 0.58", "152 In2Ga 152 0.9 2.70 2.60", "153 In2Zn2 153 1.6 2.23 2.18", "154 InGa2 154 0.7 1.09 0.95", "155 Ga3 155 0.5 2.15 1.63", "156 Ga2Zn 156 1.1 2.05 2.05", "157 Ga3Zn 157 1.3 1.83 1.83", "158 InGaZn 158 1.3 1.38 1.38", "159 Ga2Zn 159 0.8 1.11 1.10", "160 InGaZn2 160 1.2 1.94 1.94", "161 In2GaZn 161 0.8 1.11 1.07", "162 Ga2Zn2 84 2.7 0.00 2.18", "163 InGaZn 163 1.2 1.27 1.25", "164 In2GaZn 164 0.6 1.62 0.52", "165 In2GaZn 165 0.8 1.08 1.08", "166 Ga2Zn 166 1.1 3.01 2.99", "167 In2GaZn 167 0.7 1.95 1.43", "168 In2Zn 168 0.8 1.09 1.00", "169 InGaZn 169 1.4 1.95 1.92", "170 In2Ga 170 0.6 2.71 2.70"], "after_a_plain_relaxation": {"mean_eV": 1.79, "standard_deviation_eV": 0.8, "mean_by_metals_eV": {"In2Ga2": "0.88 at 3 sites", "InGaZn2": "1.10 at 3 sites", "Ga2Zn2": "1.35 at 3 sites", "In2GaZn": "1.55 at 10 sites", "Ga3Zn": "1.66 at 5 sites", "InGaZn": "1.68 at 14 sites", "InGa2Zn": "1.79 at 5 sites", "Ga3": "1.79 at 6 sites", "InGa2": "1.85 at 13 sites", "In2Ga": "2.13 at 9 sites", "Ga2Zn": "2.27 at 15 sites"}}}, "O_whose_plain_relaxation_failed_or_spanned_the_cell": {"In2Ga2": 1}, "cell's_gap_eV": {"r²SCAN": 1.63, "HSE06": 2.77, "DD-PBE0": 3.84, "HISS": 3.74, "HSE06, relaxed": 2.82}, "lowest_at_charge_+2": [{"site": "O 84 (InGa2Zn)", "its_metals_in_the_perfect_film_(and_how_many_O_each_has)": "Ga at 1.94 Å (5 O), Ga at 1.97 Å (5 O), Zn at 1.99 Å (4 O), In at 2.27 Å (6 O)", "film's_change": {"furthest_move": "O by 1.30 Å", "move_over_0.5_Å": "3 O and 2 Zn", "bonds_broken": "2 In–O, 1 Ga–O and 2 Zn–O", "bonds_made": "5 Zn–O"}, "atoms_within_3.5_Å_xyz": "O -1.53 -0.07 0.19; O 0.49 1.37 -0.88; Zn -0.54 -0.46 -1.64; Ga -1.01 1.76 0.09; Ga -0.97 -1.14 1.59; In 2.25 0.95 0.31; O 0.72 -1.91 -1.54; O 0.60 -2.07 1.79; O 1.32 1.64 2.01; O 2.95 -1.01 0.17; In 1.75 -2.75 0.11; O -1.01 -0.18 3.13; O -0.90 3.00 1.42; O -2.54 2.23 -0.82; O -2.27 -0.21 -2.64", "formation_energy_eV": {"r²SCAN": 2.15, "HSE06": 2.21, "DD-PBE0": 3.08, "HISS": 2.97, "HSE06, relaxed": 2.26}}, {"site": "O 127 (In2Ga2)", "its_metals_in_the_perfect_film_(and_how_many_O_each_has)": "Ga at 1.88 Å (5 O), Ga at 1.96 Å (5 O), In at 2.26 Å (6 O), In at 2.30 Å (6 O)", "film's_change": {"furthest_move": "Zn by 1.92 Å", "move_over_0.5_Å": "2 Zn, 5 Ga, 16 O and 3 In", "bonds_broken": "2 In–O, 5 Ga–O and 3 Zn–O", "bonds_made": "1 In–O, 4 Ga–O and 7 Zn–O"}, "atoms_within_3.5_Å_xyz": "O 1.28 -0.99 1.05; Ga 1.38 0.81 1.40; In 1.82 -0.80 -1.07; O 1.99 1.12 -0.32; O 0.17 -1.85 -1.64; O -0.22 1.77 1.79; Zn -1.86 0.61 1.65; In -1.77 -1.93 -0.79; O -2.75 -0.47 0.32; O -1.98 2.28 -0.41; O -2.01 0.53 -2.36; O -1.30 -0.87 2.88; Ga -1.31 2.26 -2.13; O -1.07 -3.12 0.78", "formation_energy_eV": {"r²SCAN": 2.26, "HSE06": 2.35, "DD-PBE0": 3.27, "HISS": 3.36, "HSE06, relaxed": 2.39}}], "lowest_at_charge_0,_from_219_starts": [{"site": "O 128 (In2Ga2)", "trapped_electrons": {"of_the_highest_filled_level": "In with 4 O has 33% (and gains 0.89 e), Ga with 4 O has 7% (and gains 0.16 e)", "closest_of_those_metals": "In–Ga at 2.73 Å, against 3.01 in the perfect film"}, "film's_change": {"furthest_move": "O by 1.37 Å", "move_over_0.5_Å": "3 O and 2 Zn", "bonds_broken": "3 In–O, 1 Ga–O and 2 Zn–O", "bonds_made": "3 Zn–O"}, "atoms_within_3.5_Å_xyz": "O 1.41 -0.50 -1.05; Ga 1.42 -1.56 0.44; Ga 1.36 1.36 -1.11; O 1.23 -0.60 1.96; In -1.37 -0.12 -1.99; O -0.26 1.70 -1.88; In -0.67 -0.13 2.55; O -1.96 -1.20 1.41; O 1.36 2.52 0.33; O 0.18 -2.92 0.18; O -1.56 2.48 0.76; Ga -1.60 -2.76 0.51; Ga 0.07 2.85 1.62; O 0.25 1.70 3.03; Ga -1.58 2.88 -1.15; Zn 1.53 -1.27 -2.88", "formation_energy_eV": {"r²SCAN": 2.93, "HSE06": 2.51, "DD-PBE0": 2.51, "HISS": 2.6, "HSE06, relaxed": 2.5}}, {"site": "O 128 (In2Ga2)", "trapped_electrons": {"of_the_highest_filled_level": "In with 4 O has 34% (and gains 0.91 e), Ga with 4 O has 6% (and gains 0.14 e)", "closest_of_those_metals": "In–Ga at 2.77 Å, against 3.01 in the perfect film"}, "film's_change": {"furthest_move": "O by 1.34 Å", "move_over_0.5_Å": "3 O and 1 Zn", "bonds_broken": "3 In–O, 1 Ga–O and 1 Zn–O", "bonds_made": "3 Zn–O"}, "atoms_within_3.5_Å_xyz": "O 1.64 -0.43 -1.05; Ga 1.47 -1.53 0.41; Ga 1.39 1.42 -1.09; O 1.23 -0.57 1.92; In -1.36 -0.12 -1.97; O -0.24 1.71 -1.86; In -0.67 -0.13 2.56; O -1.96 -1.19 1.40; O 0.21 -2.88 0.12; O 1.34 2.57 0.35; O -1.56 2.49 0.76; Ga -1.57 -2.73 0.49; Ga 0.05 2.86 1.65; Ga -1.59 2.88 -1.14; Zn 1.55 -1.25 -2.87; O 0.26 1.70 3.05", "formation_energy_eV": {"r²SCAN": 2.97, "HSE06": 2.58, "DD-PBE0": 2.59, "HISS": 2.7, "HSE06, relaxed": 2.57}}], "level_(+2/0)_from_the_conduction_edge_eV": {"r²SCAN": 0.39, "HSE06": 0.15, "DD-PBE0": -0.28, "HISS": -0.18, "HSE06, relaxed": 0.12}, "methods_agree_on_its_sign": false, "notes": ["The defect was undone at 38 minima of charge +2, and the film gained under 0.05 eV at each."], "run_times": ["rough r²SCAN relaxations of a search, in our DFT code, 98 runs (170 to 171 atoms): 40 to 694 s each on 8 vCPUs (AMD EPYC, Intel Xeon).", "relaxations with a learned potential, and not DFT, 2 runs (170 atoms): 106 to 132 s each on one shared H100.", "anneals by molecular dynamics, and relaxations with a learned potential, and not DFT, 2 runs (170 atoms): 332 to 371 s each on one shared H100.", "r²SCAN single points at the search's sites, with the search for lower states, in our DFT code, 7 runs (170 atoms): 72 to 113 s each on one H200.", "rough r²SCAN relaxations of a search, in our DFT code, 27 runs (170 atoms): 22 to 57 s each on one H200.", "rough r²SCAN relaxations of a search, in our DFT code (170 atoms): 29 s on one H100.", "r²SCAN relaxation and single point, in our DFT code, 7 runs (170 to 171 atoms): 12 to 18 s each on one H200.", "single points in HSE06, DD-PBE0, HISS, with the search for lower states, in our DFT code, 16 runs (170 to 171 atoms): 36 to 53 s each on one H200.", "HSE06 relaxation and single point, in our DFT code, 6 runs (170 to 171 atoms): 21 to 28 s each on one H200.", "single points in r²SCAN, HSE06, DD-PBE0, HISS, with the search for lower states, in our DFT code (171 atoms): 122 s on one H200.", "single points in HSE06, with the search for lower states, in our DFT code (171 atoms): 40 s on one H200.", "the whole cell's rough r²SCAN force constants, by finite differences, in our DFT code, 13 runs (170 atoms): 120 to 165 s each on one H200.", "HSE06 relaxation and single point, in our DFT code (170 atoms): 26 s on one H100.", "r²SCAN saddle search and single point, in our DFT code, 8 runs (170 atoms): 13 to 19 s each on one H200.", "HSE06 saddle search and single point, in our DFT code, 8 runs (170 atoms): 25 to 69 s each on one H200.", "HSE06 saddle search and single point, in our DFT code (170 atoms): 29 s on one H100.", "r²SCAN saddle search and single point, in our DFT code (170 atoms): 15 s on one H100.", "the molecule O₂ in each method, in our DFT code (2 atoms): 88 s on one H200."]}